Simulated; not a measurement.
{"formula": "SnGeO4", "space_group": "Cmmm", "property": "point defect", "of": {"defect": "Ge on Sn's site"}, "method": {"name": "r²SCAN supercell at one k-point, searched from several starting structures in PBEsol, corrected for its size, and set against HSE06's band edges", "program": "VASP 6.6.1, with our DFT code for the band edges and the permittivity, and pydefect 0.10.1 for the correction", "known_error": "This sort of defect wasn't checked systematically, but donors' levels deeper than 0.1 eV were 0.4 eV from measured ones on average, and anion vacancies' 0.6 eV, and localised holes were up to 0.8 eV too deep; formation energies were 0.5 eV off for Schottky and Frenkel pairs, nearly all in halides, and a like calculation of neutral oxygen vacancies was 0.8 eV off."}, "notes": ["Charges from +2 to −2 were calculated, in a supercell of 78 atoms whose images lie 9.7 Å apart. There, at one mean-value k-point, away from Γ, VASP relaxed 13 defect structures with PBEsol, and then, with r²SCAN, the best at each charge that the defect held. A relaxation stops, often at its first step in the second functional, once it is predicted to gain under 4 meV more in the first or 8 meV in the second, and that gain is counted. One that runs out of steps may have up to 50 meV left. The size correction (after Kumagai and Oba) uses a static permittivity of 11.7 to 13.8 by axis.", "An electron that might trap itself beside it wasn't sought. Only the nearest neighbours are listed, so longer bonds may be left out. HSE06 often makes so wide a gap too narrow, by a few tenths of an eV or, in the widest, by over 2 eV, so levels may lie further from one edge or both than is given, and one just inside the true gap may be missed. The edges' error also passes into the formation energies of charged states, and of those with a shallow or localised carrier.", "The remaining notes are on the crystal's structure and ground state.", "The gap of an oxide of Zn, Cd, In or tetravalent Sn in r²SCAN is often half the real one."], "caution": "Some of these results are doubtful; see the notes after them.", "values": {"host_band_gap_eV": 2.97, "stable_charges": [1, 0], "transition_levels": [{"charges": "+1/0", "above_valence_band_eV": 0.58, "below_conduction_band_eV": 2.39, "kind": "hole localised at the defect"}], "formation_energy_with_fermi_level_at_valence_band_top_eV": {"+1": -0.68, "0": -0.1}, "formation_energy_with_fermi_level_in_mid_gap_eV": -0.1, "growth_for_these_energies": {"favours_the_defect": "most", "chemical_potentials_from_elements_at_0_K_eV": {"Ge": -3.25, "Sn": -3.41}, "in_equilibrium_with": ["the phases into which the crystal would decompose, in its place", "solid GeO₂ from the Materials Project"]}, "unpaired_electrons": {"+1": 1, "0": 0}, "capture_of_a_carrier": {"charge_before": 1, "captures": "electron", "zero_phonon_line_eV": 2.39, "relaxation_energy_eV": 1.18, "mean_phonon_energy_meV": 56, "huang_rhys_factor": 21.1, "classical_barrier_to_nonradiative_capture_eV": 0.31, "emission_peak_if_radiative_eV": 1.21, "emission_width_at_300_K_eV": 0.68}}, "structure": {"cell": {"a": 6.428, "b": 6.545, "c": 3.043}, "sites": [["Sn", "2a", 0, 0, 0], ["Ge", "2c", 0.5, 0, 0.5], ["O", "4h", 0.2084, 0, 0.5], ["O", "4i", 0, 0.3166, 0]], "relaxed_in": "r²SCAN", "starting_structure": "a calculated one from the Open Quantum Materials Database"}, "ground_state": {"method": "r²SCAN", "program": "our DFT code", "energy_above_hull_meV_per_atom": 51, "magnetic_order": "none"}, "notes_on_the_results": {"notes": ["Aligned by the mean electrostatic potential, HSE06's valence-band top lies 0.91 eV below r²SCAN's, and its conduction-band bottom 0.23 eV above r²SCAN's, whose gap is 1.82 eV with the supercell's settings. These values leave out spin–orbit coupling, which hardly changes the ground state's gap. Unless it is said below, a deep level stays put while those edges move, so its depth changes by that edge's shift.", "At the level (+1/0) the hole is localised on a single O (one with 3 Ge neighbours). Its energy is taken from the orbital that it empties, in the distorted cell with that orbital filled, since r²SCAN would spread it out, and moves with the valence-band top from r²SCAN to HSE06.", "At a charge of 0, it has 6 O at 1.91 to 1.97 Å, where Sn had 6 O at 2.03 to 2.07 Å. At a charge of +1 the defect has the localised hole. 81% of its orbital is on one O. The O's 3 bonds to Ge, of 1.97 Å, lengthen by 0.14 Å.", "These energies put the crystal 51 meV per atom above its competing phases of other formulas, so it is taken as level with them, which narrows the chemical potentials' range or fixes them.", "At a charge of +1 the defect can capture an electron from the conduction-band bottom, which frees 2.39 eV. The atoms then move, by 2.4 amu^½ Å in mass-weighted distance, and give 1.18 eV to phonons, so the emission peaks at 1.21 eV. Of that relaxation, 0.32 eV is the correction for the cell's size, mostly for the ions' polarisation beyond it. The motion and its forces are only those within the cell. By the forces that set off that motion, the phonons' mean energy is 56 meV, and so the Huang–Rhys factor is 21. That makes the band 0.61 eV wide at half its height in the cold, and 0.68 eV at 300 K. The two states' parabolas cross 0.31 eV up, which is the classical barrier to capture without light. Any error in HSE06's gap passes into these energies. Stiff modes rule the phonons' mean energy, so the Huang–Rhys factor is a lower bound. In our tests in GaN, this method's emission peaks were 0.15 to 0.9 eV too low.", "By this method a hole also traps itself in the perfect crystal, by 0.30 eV, so no more than the rest of its depth binds it to the defect.", "O₂ is taken as no richer than at 1000 K and 1 bar, and all else is at 0 K. With the Fermi level less than 0.68 eV above the valence-band top its energy is below zero, so it would form until it had pushed the Fermi level back. No growth is in equilibrium with so unstable a crystal. Its own atoms' chemical potentials are on average 0.05 eV higher than those that are used, and one element's may be several times that, which would shift the formation energies, but not the levels. When neutral it costs about nothing, so it mixes freely with the host."]}, "run_times": {"this_property": ["Our DFT code, r²SCAN single point (6 atoms, 128 k-points): 4 s on 4 vCPUs (Intel Xeon 6975P-C).", "Our DFT code, HSE06 single point (6 atoms, 128 k-points): 8 s on 16 vCPUs (Intel Xeon).", "Our DFT code, r²SCAN single point with band energies (6 atoms, 432 k-points, bands at 4 k-points): 6 s on 4 vCPUs (Intel Xeon 6975P-C).", "Our DFT code, r²SCAN DFPT Γ-point phonons, permittivity and Born charges with their ground state (6 atoms, 216 k-points, further k-points of its own for the field's response): 48 s on 4 vCPUs (Intel Xeon 6975P-C).", "pydefect, finite-size charge corrections, 16 runs: 2 to 3 s each on 4 vCPUs, summing to 38 s.", "Its runs, timed or not, include those on the perfect crystal, and any on an element, but not those behind its hull of competing phases."]}}